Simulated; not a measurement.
{"series": "added N, on bare Ir(111)", "what_changes": "the coverage", "about": "These values are gathered from the members' own records, and the series may have further members that aren't given here. A pair of members is compared in the methods that have both. The methods disagree on it if two put it in opposite orders, each by more than any stated margin, and it's otherwise too close to tell if one is within that margin. Signs are counted likewise. A percentage is null where the mean size is within the margin. Agreement between methods doesn't show that they're right.", "quantities": [{"quantity": "the mean energy of 1/2 N₂(g) → N(surface), in eV", "methods_and_checks": ["r²SCAN+rVV10, on the lowest structures that a search on learned potentials and DFT's relaxations found. A mean or a change counts from the starting surface. RPBE and rev-vdW-DF2 are single points on the r²SCAN+rVV10 structures and lattice, and of those only rev-vdW-DF2 has dispersion. The cell keeps the untreated lattice, so a modified layer can be strained. Energies have no zero-point, thermal or spin–orbit terms, and none is a barrier. Against measurements, r²SCAN+rVV10 overbound atoms on metals by a mean 12% of their bonds (28% for halogens), where RPBE erred by 5%, and its shifts of levels were off by 38%. Both missed our marks."], "members": [{"member": "1.3 per nm², or 1/12 for each (1×1) cell of the unreconstructed face", "note": "The added atoms lie on the surface, and break none of its back bonds.", "r²SCAN+rVV10": -0.38, "RPBE": 0.16, "rev-vdW-DF2": -0.29}, {"member": "3.9 per nm², or 1/4 for each (1×1) cell of the unreconstructed face", "note": "The added atoms lie on the surface, and break none of its back bonds.", "r²SCAN+rVV10": -0.25, "RPBE": 0.26, "rev-vdW-DF2": -0.16}, {"member": "5.2 per nm², or 1/3 for each (1×1) cell of the unreconstructed face", "note": "The added atoms lie on the surface, and break none of its back bonds.", "r²SCAN+rVV10": -0.2, "RPBE": 0.3, "rev-vdW-DF2": -0.11}, {"member": "7.9 per nm², or 1/2 for each (1×1) cell of the unreconstructed face", "note": "The added atoms lie on the surface, and break none of its back bonds.", "r²SCAN+rVV10": 0.1, "RPBE": 0.59, "rev-vdW-DF2": 0.18}, {"member": "11.8 per nm², or 3/4 for each (1×1) cell of the unreconstructed face", "note": "The added atoms lie on the surface, and break none of its back bonds.", "r²SCAN+rVV10": 0.46, "RPBE": 0.94, "rev-vdW-DF2": 0.53}, {"member": "15.7 per nm², or 1 for each (1×1) cell of the unreconstructed face", "note": "Back bonds broken in the cell: 30. Added atoms that lie beneath a neighbour: 6. Atoms other than H, N, O, S and halogens that lie over 1.2 Å from the starting places that they best match: 6 Ir (up to 1.5 Å).", "r²SCAN+rVV10": 0.66, "RPBE": 1.15, "rev-vdW-DF2": 0.7}], "agreement": {"margin": 0.03, "all methods": {"on_each_member's_sign": {"agree": 3, "disagree": 3}, "on_each_pair's_order": {"agree": 15, "disagree": 0}}, "RPBE against r²SCAN+rVV10": {"on_each_member's_sign": {"agree": 3, "disagree": 3}, "on_each_pair's_order": {"agree": 15, "disagree": 0}, "mean_difference": 0.502, "mean_absolute_difference_as_percent_of_the_mean_size": 146.8, "mean_absolute_difference_in_changes_between_members_as_percent_of_their_mean_size": 4.8}, "rev-vdW-DF2 against r²SCAN+rVV10": {"on_each_member's_sign": {"agree": 6, "disagree": 0}, "on_each_pair's_order": {"agree": 15, "disagree": 0}, "mean_difference": 0.0767, "mean_absolute_difference_as_percent_of_the_mean_size": 22.4, "mean_absolute_difference_in_changes_between_members_as_percent_of_their_mean_size": 4.2}}}, {"quantity": "the change of the work function, in eV", "methods_and_checks": [{"for": ["1.3 per nm², or 1/12 for each (1×1) cell of the unreconstructed face", "3.9 per nm², or 1/4 for each (1×1) cell of the unreconstructed face", "5.2 per nm², or 1/3 for each (1×1) cell of the unreconstructed face", "7.9 per nm², or 1/2 for each (1×1) cell of the unreconstructed face", "11.8 per nm², or 3/4 for each (1×1) cell of the unreconstructed face"], "about": "r²SCAN+rVV10, on the lowest structures that a search on learned potentials and DFT's relaxations found. A mean or a change counts from the starting surface. RPBE and rev-vdW-DF2 are single points on the r²SCAN+rVV10 structures and lattice, and of those only rev-vdW-DF2 has dispersion. The cell keeps the untreated lattice, so a modified layer can be strained. Energies have no zero-point, thermal or spin–orbit terms, and none is a barrier. Against measurements, r²SCAN+rVV10 overbound atoms on metals by a mean 12% of their bonds (28% for halogens), where RPBE erred by 5%, and its shifts of levels were off by 38%. Both missed our marks."}, {"for": ["15.7 per nm², or 1 for each (1×1) cell of the unreconstructed face"], "about": "r²SCAN+rVV10, on the lowest structures that a search on learned potentials and DFT's relaxations found. A mean or a change counts from the starting surface. RPBE and rev-vdW-DF2 are single points on the r²SCAN+rVV10 structures and lattice, and of those only rev-vdW-DF2 has dispersion. The cell keeps the untreated lattice, so a modified layer can be strained. Energies have no zero-point, thermal or spin–orbit terms, and none is a barrier. Against measurements, r²SCAN+rVV10 overbound atoms on metals by a mean 12% of their bonds (28% for halogens), where RPBE erred by 5%, and its shifts of levels were off by 38%. Both missed our marks. A rebuilt layer's shift of levels depends on the structure that its search ended in, which all the methods share. In 76 such layers a second search moved it by a mean 22% (0.24 eV) in r²SCAN+rVV10, and by up to 2 eV, with a change of sign. It moved 78 plain overlayers' shifts by a mean 4%, and seven of those by 0.05 to 0.5 eV."}], "members": [{"member": "1.3 per nm², or 1/12 for each (1×1) cell of the unreconstructed face", "r²SCAN+rVV10": 0.02, "RPBE": 0.02, "rev-vdW-DF2": 0.02}, {"member": "3.9 per nm², or 1/4 for each (1×1) cell of the unreconstructed face", "r²SCAN+rVV10": 0.23, "RPBE": 0.21, "rev-vdW-DF2": 0.2}, {"member": "5.2 per nm², or 1/3 for each (1×1) cell of the unreconstructed face", "r²SCAN+rVV10": 0.39, "RPBE": 0.36, "rev-vdW-DF2": 0.34}, {"member": "7.9 per nm², or 1/2 for each (1×1) cell of the unreconstructed face", "r²SCAN+rVV10": 0.6, "RPBE": 0.56, "rev-vdW-DF2": 0.54}, {"member": "11.8 per nm², or 3/4 for each (1×1) cell of the unreconstructed face", "r²SCAN+rVV10": 1.08, "RPBE": 1.02, "rev-vdW-DF2": 1.0}, {"member": "15.7 per nm², or 1 for each (1×1) cell of the unreconstructed face", "r²SCAN+rVV10": 0.3, "RPBE": 0.28, "rev-vdW-DF2": 0.27}], "agreement": {"margin": 0.03, "all methods": {"on_each_member's_sign": {"agree": 5, "disagree": 0, "too_close_to_tell": 1}, "on_each_pair's_order": {"agree": 15, "disagree": 0}}, "RPBE against r²SCAN+rVV10": {"on_each_member's_sign": {"agree": 5, "disagree": 0, "too_close_to_tell": 1}, "on_each_pair's_order": {"agree": 15, "disagree": 0}, "mean_difference": -0.0283, "mean_absolute_difference_as_percent_of_the_mean_size": 6.5, "mean_absolute_difference_in_changes_between_members_as_percent_of_their_mean_size": 5.7}, "rev-vdW-DF2 against r²SCAN+rVV10": {"on_each_member's_sign": {"agree": 5, "disagree": 0, "too_close_to_tell": 1}, "on_each_pair's_order": {"agree": 15, "disagree": 0}, "mean_difference": -0.0417, "mean_absolute_difference_as_percent_of_the_mean_size": 9.5, "mean_absolute_difference_in_changes_between_members_as_percent_of_their_mean_size": 7.8}}}, {"quantity": "the energy to take off Ir(g), in eV", "methods_and_checks": ["r²SCAN+rVV10. Each value is one local removal from the lowest structure that a search found, with ligands from within 5 Å. What stays behind was only relaxed, so a value is an upper bound, and can jump by several eV between members with the atom that was within reach and how well its hole heals. All the methods share those structures, so their agreement doesn't make such a jump a trend in etching. None has been checked against a measurement. RPBE and rev-vdW-DF2 are single points on the r²SCAN+rVV10 structures and lattice, and of those only rev-vdW-DF2 has dispersion. The cell keeps the untreated lattice, so a modified layer can be strained. Energies have no zero-point, thermal or spin–orbit terms, and none is a barrier."], "members": [{"member": "1.3 per nm², or 1/12 for each (1×1) cell of the unreconstructed face", "note": "Bonds cut: 9 Ir–Ir and 1 Ir–N.", "r²SCAN+rVV10": 9.43, "RPBE": 8.02, "rev-vdW-DF2": 9.41}, {"member": "3.9 per nm², or 1/4 for each (1×1) cell of the unreconstructed face", "note": "Bonds cut: 9 Ir–Ir and 1 Ir–N.", "r²SCAN+rVV10": 8.73, "RPBE": 7.39, "rev-vdW-DF2": 8.76}, {"member": "5.2 per nm², or 1/3 for each (1×1) cell of the unreconstructed face", "note": "Bonds cut: 9 Ir–Ir and 1 Ir–N.", "r²SCAN+rVV10": 8.94, "RPBE": 7.57, "rev-vdW-DF2": 8.94}, {"member": "7.9 per nm², or 1/2 for each (1×1) cell of the unreconstructed face", "note": "Bonds cut: 9 Ir–Ir and 1 Ir–N.", "r²SCAN+rVV10": 8.52, "RPBE": 7.18, "rev-vdW-DF2": 8.55}, {"member": "11.8 per nm², or 3/4 for each (1×1) cell of the unreconstructed face", "note": "Bonds cut: 9 Ir–Ir and 2 Ir–N.", "r²SCAN+rVV10": 8.58, "RPBE": 7.35, "rev-vdW-DF2": 8.65}, {"member": "15.7 per nm², or 1 for each (1×1) cell of the unreconstructed face", "note": "Bonds cut: 3 Ir–N and 6 Ir–Ir.", "r²SCAN+rVV10": 8.93, "RPBE": 7.45, "rev-vdW-DF2": 8.9}], "agreement": {"margin": 0.03, "all methods": {"on_each_member's_sign": {"agree": 6, "disagree": 0}, "on_each_pair's_order": {"agree": 14, "disagree": 0, "too_close_to_tell": 1}}, "RPBE against r²SCAN+rVV10": {"on_each_member's_sign": {"agree": 6, "disagree": 0}, "on_each_pair's_order": {"agree": 14, "disagree": 0, "too_close_to_tell": 1}, "mean_difference": -1.36, "mean_absolute_difference_as_percent_of_the_mean_size": 15.4, "mean_absolute_difference_in_changes_between_members_as_percent_of_their_mean_size": 25.6}, "rev-vdW-DF2 against r²SCAN+rVV10": {"on_each_member's_sign": {"agree": 6, "disagree": 0}, "on_each_pair's_order": {"agree": 14, "disagree": 0, "too_close_to_tell": 1}, "mean_difference": 0.0133, "mean_absolute_difference_as_percent_of_the_mean_size": 0.3, "mean_absolute_difference_in_changes_between_members_as_percent_of_their_mean_size": 11.7}}}]}